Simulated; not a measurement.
{"formula": "Th2AmAs3", "space_group": "Immm", "property": "orbital make-up of the electronic states", "method": {"name": "r²SCAN+rVV10, with Löwdin's projections of the states", "program": "our DFT code", "known_error": "In our tests on 61 crystals, our DFT code and VASP agreed within 0.05 eV on a centre and 1 point on a share nine times in ten, but another choice of orbitals often changes a share by 10 to 60% of itself, and typically moves a centre by 0.1 eV, or by 0.3 for an early metal's d and 0.7 for a metal's p."}, "notes": ["Our DFT code projects the states on free atoms' orbitals, made orthogonal by Löwdin's method, and our own script averages over energy, so counts and shares are approximate.", "A shell's centre is the mean energy of the middle 80% of its filled states, over all its element's atoms, and its marks are the means around their 10% and 90% points. Its count includes its share of the bonds, so a formally empty shell has one too.", "Energies are from the Fermi level, and states are counted down to −12 eV, or −17 for Th 6d, Am 6d, As 4s and As 4p. A shell may have gaps between its marks, so its centre is a mean and needn't be a level. Weight in a distant band can pull a mark far out, and the centre too.", "In reality the 5f states of Am are much changed by spin–orbit coupling and by correlation, which are left out, so their figures are only a rough guide.", "Densities of states are of both spins, and are converged to about 5%, except beside narrow peaks and in dips. Those at the Fermi level are averaged over about 0.1 eV, so beside a steep edge they take in its tail.", "The rest of the states lies in shells that aren't named, such as most elements' outer s, or in no orbital, as between the atoms. Most metals' empty p shells aren't projected on, so their neighbours' counts and shares take in part of that weight.", "The d shells of Th and Am are wide enough to take in part of the neighbours' states, so their weight in the filled states and at the Fermi level can be too high.", "The f shell of Th is empty in the free atom, so its count is mixed in from other states, and its weight in the filled states and at the Fermi level depends much on the projection.", "These states are calculated without spin–orbit coupling, which would split Th 5f and Th 6d.", "The remaining notes are on the crystal's structure and ground state.", "Nearly all the compounds of Am from which the hull is built are copies of like elements' compounds, so a missing competing phase is likelier than usual.", "A partly filled 5f shell has several states in r²SCAN, and a calculation can end in one that is up to 0.1 eV per atom above the lowest, with another gap and another ranking of the magnetic orders. In our tests, r²SCAN's volumes for metals with moments on americium ran from 4 to 15% too large. In our tests against measurement, r²SCAN bound trivalent americium too weakly, by about 0.8 eV for each Am atom, and tetravalent by 0.4. So it can make americium divalent where it really isn't.", "The ground state's moments on americium are the spins alone, without the orbital moments that spin–orbit coupling brings. In trivalent americium, the usual kind, the orbital moment cancels the spin, so americium may really have no moment.", "DFT can miss strong correlation in the 5f bands of americium, so the real states at the Fermi level may be quite different.", "r²SCAN+rVV10 can give a metal moments that are too large, or that the real one lacks, and can choose the wrong order."], "values": {"filled_shells": {"Th 6d": {"electrons_per_atom": 2.6, "centre_eV": null, "lower_mark_eV": null, "upper_mark_eV": -0.8}, "Th 5f": {"electrons_per_atom": 0.5, "centre_eV": -2.11, "lower_mark_eV": -5.4, "upper_mark_eV": -0.4}, "Am 6d": {"electrons_per_atom": 1.9, "centre_eV": null, "lower_mark_eV": null, "upper_mark_eV": -1.0}, "Am 5f": {"electrons_per_atom": 6.7, "centre_eV": -0.62, "lower_mark_eV": -1.1, "upper_mark_eV": -0.4}, "As 4s": {"electrons_per_atom": 1.4, "centre_eV": -10.78, "lower_mark_eV": -11.2, "upper_mark_eV": -9.9}, "As 4p": {"electrons_per_atom": 3.6, "centre_eV": -2.88, "lower_mark_eV": -4.2, "upper_mark_eV": -2.0}}, "states_at_the_fermi_level_per_eV_per_atom": 0.39, "mean_states_per_eV_per_atom_in_ranges_from_the_fermi_level": {"−1.5 to 0 eV": 0.89, "−0.3 to 0 eV": 0.4, "0 to 0.3 eV": 0.5, "0 to 1.5 eV": 0.78}, "shares_at_the_fermi_level_percent": {"Th 6d": 35, "Am 5f": 23, "Th 5f": 17, "Am 6d": 11, "As 4p": 10, "the rest": 2}, "states_at_the_fermi_level_per_eV_per_atom_of_its_element": {"Th 6d": 0.41, "Th 5f": 0.2, "Am 6d": 0.27, "Am 5f": 0.53, "As 4s": 0.002, "As 4p": 0.08}}, "structure": {"cell": {"a": 4.246, "b": 5.993, "c": 12.712}, "sites": [["Th", "4i", 0, 0, 0.334], ["Am", "2a", 0, 0, 0], ["As", "2d", 0.5, 0, 0.5], ["As", "4j", 0.5, 0, 0.1679]], "relaxed_in": "r²SCAN+rVV10", "starting_structure": "a guess, made by putting other elements into another crystal's structure, with its cell estimated from like compounds, by learned potentials and a fit to DFT's volumes"}, "ground_state": {"method": "r²SCAN+rVV10", "program": "our DFT code", "energy_above_hull_meV_per_atom": 0, "magnetic_order": "antiferromagnetic"}, "notes_on_the_results": {"notes": ["Part of Th 6d lies far down, among the s bands, which pull its lower mark down to −8.9 eV, and can pull its centre too, which comes out at −3.16 eV, so neither is given as a value.", "Part of Am 6d lies far down, among the s bands, which pull its lower mark down to −10.8 eV, and can pull its centre too, which comes out at −3.73 eV, so neither is given as a value.", "Within 1.5 eV of the Fermi level the density of states, per eV and atom and averaged over about 0.1 eV, is highest (3.24) at −0.65 eV. It stays above half of that from −0.78 to −0.43 eV. Within 1.5 eV of the Fermi level it is lowest (0.003) at −1.45 eV.", "The remaining notes are on the crystal's structure and ground state.", "Spin–orbit coupling takes the ground state's density of states at the Fermi level from 0.39 to 0.47 per eV per atom."]}, "run_times": {"this_property": ["Our DFT code, r²SCAN+rVV10 single point with density of states (12 atoms, 162 k-points, 1,056-point k-mesh for the density of states, spin-polarised): 1.8 min on 16 vCPUs (Intel Xeon)."]}}